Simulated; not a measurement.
{"fragment": "cyclo[C(CH2)CHCHCHCH]", "formula": "C6H6", "face": "Al₃Sc(111)", "about": "Part of a network of reactions for the thermal atomic layer deposition of Al3Sc on itself. The slab was cut from the crystal at rev-vdW-DF2's lattice (a = 4.094 Å), and is 7.3 Å thick, with its lowest 50% of atoms held and Al and Sc outermost. In rev-vdW-DF2 it had the lowest surface energy of 9 endings of 5 low-index faces that aren't polar, each in its smallest cell, at chemical potentials midway between those of the film's equilibria with its two neighbouring solids. In rev-vdW-DF2's tests of this slab with Cl, CO and an adatom, a finer k-mesh than the energies' moved an energy of adsorption by up to 0.03 eV (2.3%), a wider cell (where the site was the same) by 0.04 eV (2.8%), and more held layers by 0.11 eV (7.6%), where the percentages are of those energies' mean size.", "method": "Plane-wave PAW DFT. rev-vdW-DF2 made the structures and vibrations, from starts that learned potentials proposed, and r²SCAN+rVV10, optB88-vdW and RPBE are single points on those structures. optB88-vdW is close kin to rev-vdW-DF2, so their agreement shows little, and RPBE has no dispersion, so it binds large fragments too weakly. A star marks what is adsorbed. Each fragment is alone in its cell on a clean face, where a film that grows is crowded and rough. Energies are electronic, with no zero-point energy unless they say so. The slab is Al48Sc16, with its lowest 32 atoms held, in a cell of 1.16 nm² by 22.5 Å, with a dipole correction. Its k-mesh is 2×2 shifted for structures and 3×3 shifted for energies, which are extrapolated from a Gaussian smearing of 0.2 eV. Each energy had a search for lower electronic states. rev-vdW-DF2's also tested for a magnet, and the other methods have spin only where it found one. Free molecules and solids were relaxed in rev-vdW-DF2 too, in cells and meshes of their own, and each method has one cutoff for them and the slab. Atoms count as bonded within 1.22 times the sum of their covalent radii plus 0.1 Å, and hollows of different stacking aren't told apart. Wavenumbers are with the slab held still, so by the reduced mass the stretch of a bond to one of its atoms is too low, by up to about half where that atom is much the lighter.", "search": "The learned potential PET-MAD relaxed 112 starts, which were made by docking it at random sites. It then tried 96 changes to the lowest. Another learned potential relaxed 144 more starts. DFT relaxed 3 of the proposed structures.", "known_errors": ["Against 9 binding energies of H, O and small molecules on Ru, Rh and Ir, derived from measurements, the mean absolute error was 0.33 eV (29% of the mean size) in rev-vdW-DF2, 0.49 (43%) in r²SCAN+rVV10, 0.33 (29%) in optB88-vdW and 0.29 (25%) in RPBE. In rev-vdW-DF2, all of them were too strong. RPBE's error is mostly that of NH₃ and two alkanes, which it binds too weakly or not at all. In rev-vdW-DF2, 7 differences between them of over 0.2 eV (0.61 on average) were 25% off, and 100% had the right sign. So rev-vdW-DF2 missed our pass mark (0.2 eV and 25%, with differences under 50% off and 85% right in sign). Trends between faces are barely tested. No measured case had a halogen, a precursor or a large ligand, or was on Mo or a compound.", "A random 75 early fragments were searched again, about three times as hard and from another seed. In rev-vdW-DF2 that found a state over 0.1 eV lower (3% of a mean formation energy) in 6 of them, by at most 0.8 eV. The larger ones among them had had about 50 to 65 starts on PET-MAD, where later ones have 112."], "first_starts_that_became_something_else_on_PET-MAD": {"cyclo[C(CH2)CHCCHCH]* + H*": 2, "[CH]1[CH][C]2[CH2][CH]2[CH]1*": 1, "[CH2][C]1[CH]2[CH][CH][CH]12*": 1, "cyclo[C(CH2)CCHCHCH]* + H*": 1, "others": 1}, "adsorption_energy_eV": {"reaction": "cyclo[C(CH2)CHCHCHCH](g) → cyclo[C(CH2)CHCHCHCH]*", "rev-vdW-DF2": -2.49, "r²SCAN+rVV10": -2.62, "optB88-vdW": -2.45, "RPBE": -1.2, "range": "1.42 eV, 65% of their mean size (0.17 eV without RPBE)", "signs": "agree"}, "formation_energy_eV": {"reaction": "6 CH4(g) → cyclo[C(CH2)CHCHCHCH]* + 9 H2(g)", "rev-vdW-DF2": 5.35, "r²SCAN+rVV10": 6.22, "optB88-vdW": 5.32, "RPBE": 7.23, "range": "1.91 eV, 32% of their mean size (0.90 eV without RPBE)", "signs": "agree"}, "desorption": {"about": "Whole, by detailed balance with an ideal gas, assuming that every collision sticks with no barrier, on 15 sites a nm². It may react sooner. The adsorbate's atoms vibrate harmonically on a rigid slab, with imaginary modes and those under 50 cm⁻¹ raised to that, which understates the entropy of what is loosely bound.", "°C": [200, 300, 400], "rev-vdW-DF2_zero_point_change_on_adsorbing_eV": 0.03, "free_energy_of_adsorption_at_10_Pa_eV": {"rev-vdW-DF2": [-1.11, -0.83, -0.56], "r²SCAN+rVV10": [-1.24, -0.96, -0.69], "optB88-vdW": [-1.07, -0.79, -0.51], "RPBE": [0.17, 0.45, 0.73]}, "log10_rate_constant_per_s": {"rev-vdW-DF2": [-7.9, -3.4, -0.3], "r²SCAN+rVV10": [-9.3, -4.6, -1.3], "optB88-vdW": [-7.4, -3.0, 0.0], "RPBE": [5.8, 7.9, 9.3], "range": [15.1, 12.5, 10.6], "range_without_RPBE": [1.9, 1.6, 1.3]}}, "in_rev-vdW-DF2": {"bonded": "C to 1 Al; C to 1 Sc (×5)", "bonds_to_the_slab_Å": {"C1–Al(s)": [2.09], "C4–Sc(s)": [2.52], "C5–Sc(s)": [2.5], "C7–Sc(s)": [2.52], "C9–Sc(s)": [2.51], "C11–Sc(s)": [2.5]}, "own_bonds_Å": {"C1–C4": 1.47, "C4–C5": 1.43, "C5–C7": 1.43, "C7–C9": 1.42, "C4–C11": 1.43, "C9–C11": 1.43}, "bader_charge_e": -1.2, "bader_charges_e": {"C1": -0.54, "C4": -0.1, "C5": -0.2, "C7": -0.16, "C9": -0.18, "C11": -0.2}, "work_function_eV": {"clean": 4.43, "with_it": 4.13}, "d_band_centre_of_the_bonded_atoms_when_clean_eV": 1.95, "largest_move_of_a_slab_atom_Å": 0.34, "wavenumbers_cm-1": "63 83 100 227 267 317 325 425 580 628 633 642 757 765 797 817 851 913 959 997 1018 1025 1049 1206 1215 1322 1357 1374 1397 1443 2967 3029 3100 3101 3116 3131", "poses_and_their_eV_above_it_on_the_structures_mesh": [["C to 1 Al; C to 1 Sc (×5)", 0.0], ["C to 1 Al; C to 1 Sc (×5)", 0.03], ["C to 1 Al (×3); C to 1 Sc", 0.48]], "structure_Å": "C1 0.00 0.00 2.16; H2 0.44 0.94 2.53; H3 0.51 -0.86 2.61; C4 -1.46 -0.05 2.31; C5 -2.28 -1.22 2.32; H6 -1.92 -2.24 2.47; C7 -3.65 -0.82 2.39; H8 -4.50 -1.47 2.55; C9 -3.69 0.60 2.37; H10 -4.58 1.21 2.53; C11 -2.34 1.08 2.31; H12 -2.04 2.11 2.45; Al(s) 0.28 -0.13 0.09; Sc(s) -2.75 -0.09 0.14"}, "run_times": ["a search for a fragment's poses with the learned potential PET-MAD (76 atoms): 651 s on 16 vCPUs (AMD EPYC).", "relaxations with a learned potential, and not DFT (76 atoms): 20 s on one shared H100.", "rev-vdW-DF2 relaxation of a slab, 4 runs (64 to 76 atoms): 17 to 225 s each on 16 vCPUs (AMD EPYC, Intel Xeon).", "rev-vdW-DF2 single point on a slab, with a search for lower electronic states, 3 runs (64 to 76 atoms): 12 to 258 s each on 16 vCPUs (AMD EPYC).", "r²SCAN+rVV10 single point on a slab, with a search for lower electronic states, 2 runs (64 to 76 atoms): 69 to 204 s each on 16 vCPUs (AMD EPYC, Intel Xeon).", "optB88-vdW single point on a slab, with a search for lower electronic states, 2 runs (64 to 76 atoms): 29 to 38 s each on 16 vCPUs (AMD EPYC).", "RPBE single point on a slab, with a search for lower electronic states, 2 runs (64 to 76 atoms): 25 to 28 s each on 16 vCPUs (AMD EPYC).", "rev-vdW-DF2 force constants of an adsorbate by finite differences in the DFT code, 2 runs (76 atoms): 349 to 385 s each on 16 vCPUs (AMD EPYC)."]}